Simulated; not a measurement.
{"formula": "Ti3NiZn2", "space_group": "P4mm", "property": "relaxed structure and formation energy", "method": {"name": "r²SCAN", "program": "dft", "known_error": "On alloys and other crystals with few anions or none in our tests, it missed measured formation enthalpies by 0.05 eV per atom and volumes by 1.5% on average. Its competing phases and elements may have used any of our builds. Put on one zero, their energies agreed within 0.13 meV per atom in nine of ten, but about one magnetic run in fifty ended in another state."}, "notes": ["A learned potential took the relaxation's first steps, and DFT finished it. No distortion of lower symmetry was looked for, except any that an order of spins or orbitals brings, so the crystal may be unstable against one.", "The hull is built from a list of measured and predicted phases of these elements, in the same method. Most of those were relaxed by a learned potential and then loosely by DFT, which in a few left the potential's cell as it was.", "In our tests the cohesive energies of 22 transition metals missed by 0.4 eV per atom on average, and a compound carries its elements' errors in proportion.", "The states at the Fermi level are averaged over about 0.1 eV.", "A label such as Ti1 counts that element's sites, in the structure's order.", "The formation energy is relative to ω-Ti (lower in r²SCAN than its usual form), ferromagnetic fcc Ni and hcp Zn.", "Our list of phases has no other structure of this formula, so none was compared."], "caution": "Some of these results are doubtful; see the notes after them.", "structure": {"cell": {"a": 3.096, "c": 9.17}, "sites": [["Ti", "1a", 0, 0, 0], ["Ti", "1a", 0, 0, 0.35], ["Ti", "1b", 0.5, 0.5, 0.5387], ["Ni", "1b", 0.5, 0.5, 0.8595], ["Zn", "1a", 0, 0, 0.7117], ["Zn", "1b", 0.5, 0.5, 0.1736]], "relaxed_in": "r²SCAN", "before_relaxation": {"source": "a calculated one from the Open Quantum Materials Database", "space_group": "P4mm", "cell": {"a": 3.123, "c": 9.142}, "sites": [["Ti", "1a", 0, 0, 0], ["Ti", "1a", 0, 0, 0.3513], ["Ti", "1b", 0.5, 0.5, 0.5353], ["Ni", "1b", 0.5, 0.5, 0.8594], ["Zn", "1a", 0, 0, 0.7081], ["Zn", "1b", 0.5, 0.5, 0.1747]]}}, "values": {"formation_energy_eV_per_atom": -0.265, "energy_above_hull_meV_per_atom": 44, "cohesive_energy_eV_per_atom": 3.87, "band_gap_eV": 0.0, "states_at_fermi_level_per_eV_per_atom": 0.53, "unenhanced_sommerfeld_coefficient_mJ_per_K2_per_mol_of_atoms": 1.25, "density_g_per_cm3": 6.29, "volume_Å3_per_atom": 14.65, "magnetic_order": "antiferromagnetic", "kind_of_order_is_decided_in_this_method": false, "net_moment_μB_per_formula_unit": 0.0, "dimensions_of_bonding": 3, "is_polar": true, "nearest_neighbours_Å": {"Ti–Ni": 2.54, "Ni–Zn": 2.57, "Ti–Zn": 2.64}, "neighbours": {"Ti1": "4 Ni at 2.54 Å, 5 Zn (1 at 2.64 and 4 at 2.71 Å) and 5 Ti (4 at 3.10 and 1 at 3.21 Å)", "Ti2": "4 Zn at 2.72 Å and 9 Ti (4 at 2.79, 4 at 3.10 and 1 at 3.21 Å)", "Ti3": "4 Zn at 2.70 Å, 8 Ti (4 at 2.79 and 4 at 3.10 Å) and 1 Ni at 2.94 Å", "Ni": "5 Ti (4 at 2.54 and 1 at 2.94 Å) and 5 Zn (4 at 2.57 and 1 at 2.88 Å)", "Zn1": "4 Ni at 2.57 Å, 5 Ti (1 at 2.64 and 4 at 2.70 Å) and 4 Zn at 3.10 Å", "Zn2": "8 Ti (4 at 2.71 and 4 at 2.72 Å), 1 Ni at 2.88 Å and 4 Zn at 3.10 Å"}, "shortest_distances_of_other_pairs_Å": {"Ni–Ni": 3.1}, "lowest_mixture_of_other_formulas": [{"formula": "TiZn", "space_group": "P4/mmm", "share_of_atoms": 0.667, "formation_energy_eV_per_atom": -0.263, "structure_is_by_analogy": true}, {"formula": "TiNi", "space_group": "Cmcm", "share_of_atoms": 0.333, "formation_energy_eV_per_atom": -0.4, "structure_is_from": "the Materials Project"}], "energy_above_that_mixture_meV_per_atom": 44}, "notes_on_the_results": {"notes": ["The relaxed crystal is itself among the listed phases, one from OQMD.", "The magnetic order is undecided, since the lowest states are too close to rank with confidence. Only some starts reach its moments, and DFT often gives such a metal moments that the real one lacks, so this one's may not be real."]}, "run_times": {"relaxation_and_ground_state": ["The learned potential PET-OMat, first guess at the structure, which DFT may not use (6 atoms): 9 s on 4 vCPUs (Intel Xeon).", "r²SCAN single point, 14 runs: from 7 s (6 atoms, 384 k-points, light settings) to 45 s (12 atoms, 192 k-points, spin-polarised, light settings) on 4 vCPUs (AMD EPYC), summing to 4.3 min.", "r²SCAN single point, 2 runs (12 atoms, spin-polarised): 21 s (192 k-points, light settings) and 36 s (486 k-points) on 16 vCPUs (AMD EPYC).", "r²SCAN relaxation, 2 runs (6 atoms, 432 k-points, spin-polarised, 6 steps): 11 to 20 s each on 16 vCPUs (AMD EPYC).", "r²SCAN single point with band energies (12 atoms, 486 k-points, bands at 126 k-points, spin-polarised): 57 s on 16 vCPUs (AMD EPYC).", "Together these used 56 vCPU-minutes."]}}